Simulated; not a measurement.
{"material": "A free film of non-polar orthorhombic (Pbcn) Hf0.5Zr0.5O2 with (110) faces, 4 layers of cations thick, at its crystal's own lattice, with 3 × (H2O taken up) on each face of the cell", "series": ["A free film of non-polar orthorhombic (Pbcn) Hf0.5Zr0.5O2 with (110) faces, 4 layers of cations thick, at its crystal's own lattice, with both faces ended alike. What changes is the ending.", "A free film of a compound in the phase non-polar orthorhombic (Pbcn) with (110) faces, 4 layers of cations thick, at its crystal's own lattice, with 3 × (H2O taken up) on each face of the cell. What changes is the compound.", "A free film of non-polar orthorhombic (Pbcn) Hf0.5Zr0.5O2 with (110) faces, 4 layers of cations thick, at its crystal's own lattice, with n × (H2O taken up) on each face of the cell. What changes is the number n."], "method": "Plane-wave PAW DFT in VASP 6.6.1, with static nuclei and a 600 eV cutoff, on a neutral periodic film of Zr8Hf8O38H12 with 14 Å of vacuum and a dipole correction. It was cut from the crystal's r²SCAN+rVV10 structure (indexed on a cell of 4.951, 5.693 and 5.207 Å at 90.0°, 90.7° and 90.0°), with a face of 5.207 × 7.544 Å at 90.4°. Hf and Zr fill alternate planes, which cross the film. Energies are on a 2×1 k-mesh that is shifted off Γ. Levels are on a 2×2 one with Γ, which can miss a band's edge, and so are HSE06's energies, as differences from r²SCAN+rVV10's. One-shot HSE06 is HSE06's energy and levels on r²SCAN+rVV10's orbitals, without self-consistency. There is no vibrational energy, substrate or electrode. The learned potential PET-MAD, with an electrostatic term of ours, relaxed 671 arrangements of a face on 1 cut of the crystal, with the inside held, and then 48 whole films. It also relaxed 18 starts made from the forms that like films take at another thickness or strain, in a smaller cell or in a like compound, or from its own with Hf and Zr exchanged, or with one of its own faces on both sides. With steps from PET-MAD, r²SCAN+rVV10 relaxed 4 structures, and this is the lowest that keeps the phase. The others ended +0.00, +0.02 and -0.38 eV from it. No larger cell was searched, and no other phase unless this film or a like one fell into it. Every atom was free, with no symmetry. The other functionals' values are single points on that structure and on its crystal's. By our own marks, a film keeps its phase if at most a twentieth of its middle layers' bonds break, as few are new, and as vectors they lie within 0.35 Å of the crystal's on average. A bond that moves by over 1.2 Å counts as broken.", "known_errors": ["r²SCAN+rVV10's adsorption energies of water, with no vibrations, against 10 heats measured on oxides' powders: 39% off on average (our mark is 25%), and 10 are too large in size; the changes between them are 59% off (mark 50%), and 26 of 33 go the right way. This missed our marks.", "r²SCAN+rVV10's adsorption energies of water and ammonia, with no vibrations, against 6 from thermal desorption off single faces of TiO2 and MgO: 24% off on average (our mark is 25%), and 5 are too large in size; the changes between them are 40% off (mark 50%), and 6 of 6 go the right way. This met our marks.", "r²SCAN+rVV10's surface energies with water, against 7 measured on powders: 62% off on average (our mark is 25%), and 0 are too large in size; the changes between them are 92% off (mark 50%), and 13 of 17 go the right way. This missed our marks.", "The crystals' ionisation energies in HSE06, one-shot or self-consistent, against 9 from photoemission on oxides and GaN: 7% off on average (our mark is 10%), and 3 are too large in size; the changes between them are 71% off (mark 50%), and 24 of 27 go the right way. This missed our marks.", "A search with twice the effort, from another seed, found a lower form, by over 0.02 J/m², in 3 of 34 films with an ending or moved ions that keep their phase. The largest gain was 0.09 J/m², or 8% of their mean surface energy.", "The records give the forms so found, but a film with no such start may have missed as much.", "With hydrogen on the faces, the levels depend on which of several nearly tied arrangements is lowest. In 33 of our first 94 watered films with several forms, those within 0.1 eV of each other differed by over 0.5 eV in the vacuum's step, and by up to 1.9 eV, or 30% of an ionisation energy.", "In PBEsol, Quantum ESPRESSO's energies for each area differ from VASP's by 1.1% on average, in 82 of our bare films.", "On average over the 306 of our bare Hf0.5Zr0.5O2 films that had both, one-shot HSE06 differs from self-consistent HSE06 by 0.2% in the energy for each area, +0.05 eV (+0.6%) in the ionisation energy and +0.13 eV (+2.4%) in the gap."], "doubts": ["Some of these results are doubtful; see the notes after them."], "thickness_at_the_crystal's_density_nm": 1.49, "r²SCAN+rVV10_phase": "Of the 60 bonds that its middle has as cut, it has broken 0, and it has made 0 new. As vectors they lie 0.03 Å from the crystal's. The coordination there is 5.8. So it keeps its phase. It is only metastable, as another film that was found lies 0.38 eV a cell (24 meV per cation) lower in r²SCAN+rVV10, at the same lattice. Of the 60 bonds that that one's middle has as cut, it has broken 0, and it has made 9 new. As vectors they lie 0.42 Å from the crystal's. The coordination there is 6.5. So it has left its phase, as it was cut. Of the compound's crystals that we calculated, each turned and strained to fit, the nearest to its middle is polar orthorhombic (Pca2₁), with the atoms a root-mean-square 0.10 Å off, and the next is tetragonal (P4₂/nmc), at 0.33 Å.", "energies": {"about": "The film's energy over that of its crystal and the gases, for the area of its two faces, so it's their mean. The cell takes up 6 H2O, as free molecules at 0 K.", "surface_energy_J_per_m2": {"r²SCAN+rVV10": -0.265, "r²SCAN": -0.302, "PBEsol": -0.352, "LDA": -0.608, "one-shot HSE06": -0.208}, "the_compound's_usual_phase": "monoclinic (P2₁/c)", "the_film's_energy_over_that_phase's_crystal_and_the_gases_meV_per_cation": {"r²SCAN+rVV10": 50.6, "r²SCAN": 15.0, "PBEsol": 38.6, "LDA": 7.8, "one-shot HSE06": 18.9}, "its_own_crystal's_part_of_that_meV_per_cation": {"r²SCAN+rVV10": 131.8, "r²SCAN": 107.5, "PBEsol": 146.6, "LDA": 194.3, "one-shot HSE06": 82.6}, "coverage": "7.64 × (H2O taken up) per nm²", "energy_of_the_change_from_the_bare_film_eV": {"for": "each (H2O taken up)", "r²SCAN+rVV10": -1.646, "r²SCAN": -1.511, "PBEsol": -1.439, "LDA": -1.777, "one-shot HSE06": -1.33, "methods_agree_on_the_sign": "yes"}}, "r²SCAN+rVV10_stress": {"about": "The film's stress beyond its crystal's, as the mean of its two faces. It's positive where a face would shrink, and x is along the cell's first axis."}, "levels_eV": {"about_the_edges": "Against the vacuum beside each face. The film's own edges are its last filled and first empty levels, wherever in the film they lie. The crystal's edges are those of the bulk, placed by the mean potential at the middle layers' cations, so they leave out surface states and confinement.", "the_film's_own_edges": {"r²SCAN+rVV10": {"top": {"ionisation_energy": 7.33, "electron_affinity": 2.18}, "bottom": {"ionisation_energy": 6.77, "electron_affinity": 1.62}, "gap": 5.15}, "one-shot HSE06": {"top": {"ionisation_energy": 8.11, "electron_affinity": 1.71}, "bottom": {"ionisation_energy": 7.55, "electron_affinity": 1.15}, "gap": 6.4}}, "the_crystal's_edges": {"r²SCAN+rVV10": {"top": {"ionisation_energy": 7.44, "electron_affinity": 2.25}, "bottom": {"ionisation_energy": 6.88, "electron_affinity": 1.69}, "gap": 5.19}, "one-shot HSE06": {"top": {"ionisation_energy": 8.19, "electron_affinity": 1.79}, "bottom": {"ionisation_energy": 7.64, "electron_affinity": 1.23}, "gap": 6.41}}, "change_in_the_crystal's_ionisation_energy_from_the_bare_film_as_the_faces'_mean": {"r²SCAN+rVV10": 0.25, "one-shot HSE06": 0.25, "methods_agree_on_the_sign": "yes"}}, "r²SCAN+rVV10_structure": {"about": "Coordinations are Hoppe's effective ones, with their weighted bond lengths. An anion's charge is Bader's, with its hydrogens'. A face's anions are those down to 1.2 Å under its outer layer of cations.", "space_group_within_0.05_A": "P1", "its_cut_leaves_two_like_faces": true, "the_crystal": {"coordination": 5.8, "bond_A": 2.089, "bader_charge_e": 2.68, "anions": ["8 O on 3 cations at 2.10 Å, -1.34 e"]}, "layers_of_cations_from_the_top": {"coordination": [5.8, 5.8, 5.8, 6.0], "bond_A": [2.086, 2.09, 2.092, 2.106], "bader_charge_e": [2.69, 2.68, 2.68, 2.69]}, "spacings_between_them_A": [3.729, 3.742, 3.729], "their_changes_from_the_crystal's_percent": [-0.2, 0.2, -0.2], "each_face's_anions_and_any_foreign_ones_inside": {"top": ["4 O on 3 cations at 2.10 Å, -1.33 e", "2 OH on 1 cation at 2.01 Å, -0.67 e", "2 OH on 2 cations at 2.15 Å, -0.70 e", "1 OH2 on 0 cations, +0.00 e"], "bottom": ["5 O on 3 cations at 2.11 Å, -1.33 e", "2 OH on 1 cation at 2.09 Å, -0.68 e", "2 OH on 2 cations at 2.17 Å, -0.70 e", "1 OH2 on 1 cation at 2.37 Å, -0.01 e"]}, "cell_A": [[5.207, 0.0, 0.0], [-0.057, 7.544, 0.0], [0.0, 0.0, 31.8]], "fractional_positions": {"O": "0.6658 0.6319 0.7792; 0.1073 0.8236 0.7581; 0.3550 0.2911 0.7518; 0.5259 0.9843 0.7124; 0.8848 0.4927 0.7115; 0.3800 0.6012 0.6889; 0.0279 0.1032 0.6885; 0.8706 0.7924 0.6591; 0.5218 0.2928 0.6590; 0.0192 0.4083 0.6358; 0.3795 0.9050 0.6357; 0.5266 0.5566 0.5948; 0.8877 0.0571 0.5948; 0.3867 0.1700 0.5715; 0.0294 0.6719 0.5713; 0.5276 0.8611 0.5418; 0.8808 0.3599 0.5415; 0.0295 0.9751 0.5184; 0.3813 0.4749 0.5179; 0.5394 0.1231 0.4777; 0.8897 0.6254 0.4771; 0.3927 0.7375 0.4539; 0.0394 0.2390 0.4538; 0.5336 0.4286 0.4245; 0.8937 0.9269 0.4231; 0.3961 0.0378 0.4015; 0.0335 0.5447 0.4010; 0.9123 0.1992 0.3605; 0.5456 0.6830 0.3587; 0.4032 0.3013 0.3382; 0.0507 0.8031 0.3342; 0.5623 0.9917 0.3132; 0.8951 0.4945 0.3056; 0.0538 0.1177 0.2847; 0.4084 0.5831 0.2823; 0.0119 0.7894 0.2479; 0.6021 0.2197 0.2413; 0.5263 0.8672 0.2344", "H": "0.8100 0.7160 0.7768; 0.1316 0.9238 0.7764; 0.5141 0.6981 0.7717; 0.4473 0.3657 0.7712; 0.7950 0.5271 0.7377; 0.5146 0.0772 0.7337; 0.0525 0.0248 0.2634; 0.2733 0.6227 0.2633; 0.3394 0.8474 0.2366; 0.5492 0.9991 0.2342; 0.4621 0.2880 0.2304; 0.9286 0.7862 0.2208", "Hf": "0.2034 0.3435 0.6959; 0.6966 0.5524 0.6519; 0.2072 0.9105 0.5784; 0.7081 0.1195 0.5351; 0.2108 0.4800 0.4607; 0.7105 0.6892 0.4166; 0.2244 0.0403 0.3446; 0.7173 0.2543 0.3016", "Zr": "0.1916 0.8378 0.6957; 0.7050 0.0562 0.6517; 0.2029 0.4081 0.5788; 0.7069 0.6223 0.5340; 0.2129 0.9763 0.4615; 0.7167 0.1910 0.4167; 0.2136 0.5381 0.3443; 0.7237 0.7556 0.2960"}}, "notes_on_the_results": {"doubts": ["No barrier towards the lower film was calculated, so this one may only rest on a shoulder on the way there.", "Some of its molecules are on no cation, and can turn at little cost, so its levels and the vacuum's step are those of just one of many nearly tied arrangements."]}, "run_times": ["a crystal's r²SCAN+rVV10 relaxation in VASP, with steps from PET-MAD, 6 runs (12 to 24 atoms): 246 to 776 s each on 16 vCPUs (AMD EPYC, Intel Xeon).", "a search of the faces with the learned potential PET-MAD, 5 runs (48 to 66 atoms): 205 to 809 s each on 16 vCPUs (AMD EPYC, Intel Xeon).", "a film's r²SCAN+rVV10 relaxation in VASP, with steps from PET-MAD, 5 runs (48 to 66 atoms): 354 to 907 s each on 16 vCPUs (AMD EPYC, Intel Xeon).", "relaxations with the learned potential PET-MAD, 6 runs (48 to 66 atoms): 36 to 97 s each on 8 vCPUs (AMD EPYC, Intel Xeon).", "a film's single points in VASP, in r²SCAN+rVV10, r²SCAN, PBEsol and the LDA, with Bader's charges by critic2, 2 runs (48 to 66 atoms): 539 to 871 s each on 16 vCPUs (AMD EPYC).", "a film's one-shot HSE06 single point in VASP, after one in r²SCAN+rVV10, 2 runs (48 to 66 atoms): 711 to 1,200 s each on 16 vCPUs (AMD EPYC).", "a crystal's single points in VASP, in r²SCAN+rVV10, r²SCAN, PBEsol and the LDA, with Bader's charges by critic2 (12 atoms): 225 s on 8 vCPUs (AMD EPYC).", "a crystal's one-shot HSE06 single point in VASP, after one in r²SCAN+rVV10, 3 runs (12 atoms): 191 to 270 s each on 8 vCPUs (AMD EPYC).", "a crystal's single points in VASP, in r²SCAN+rVV10, r²SCAN, PBEsol and the LDA, with Bader's charges by critic2, 2 runs (12 atoms): 227 to 322 s each on 16 vCPUs (AMD EPYC).", "a film's HSE06 single point in VASP, after one in r²SCAN+rVV10 (48 atoms): 4,327 s on 32 vCPUs (AMD EPYC).", "a crystal's HSE06 single point in VASP, after one in r²SCAN+rVV10 (12 atoms): 976 s on 32 vCPUs (AMD EPYC).", "a molecule's r²SCAN+rVV10 relaxation in VASP, and its single points in the other functionals (3 atoms): 457 s on 16 vCPUs (AMD EPYC)."]}